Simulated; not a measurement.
{"formula": "Sr5Ru2N6", "space_group": "C2/c", "property": "magnetic ground state among collinear orders", "method": {"name": "r²SCAN", "program": "dft", "known_error": "On metals with no moment on V to Ni or in an f shell in our tests, it told rightly whether a magnet has a net moment or is an antiferromagnet in 4 of 7, gave moments to 7 of 18 that have no magnetic order, and made weak magnets' moments several times too large. Its competing phases and elements may have used any of our builds. Put on one zero, their energies agreed within 0.13 meV per atom in nine of ten, but about one magnetic run in fifty ended in another state."}, "caution": "Some of these results are doubtful; see the notes after them.", "structure": {"cell": {"a": 10.433, "b": 6.838, "c": 13.194, "beta": 102.59}, "sites": [["Sr", "4e", 0, 0.1167, 0.25], ["Sr", "8f", 0.0626, 0.2381, 0.9985], ["Sr", "8f", 0.1585, 0.4018, 0.7171], ["Ru", "8f", 0.2316, 0.3993, 0.4424], ["N", "8f", 0.0563, 0.4511, 0.3764], ["N", "8f", 0.1475, 0.0453, 0.6424], ["N", "8f", 0.2073, 0.0372, 0.4208]], "relaxed_in": "r²SCAN", "starting_structure": "a calculated one from the Materials Project"}, "values": {"magnetic_order": "none", "kind_of_order_is_decided_in_this_method": false, "net_moment_μB_per_formula_unit": 0.0}, "ground_state": {"method": "r²SCAN", "program": "dft", "energy_above_hull_meV_per_atom": 58}, "notes_on_the_results": {"notes": ["A second start reached a lower form with another magnetic state, so the kind of order isn't decided.", "Started from a learned potential's guess instead, DFT relaxes the crystal into another form, with space group C2/c and 17.33 Å³ per atom, which is 25 meV per atom lower. That form is antiferromagnetic, with moments of up to 0.41 μB within atomic spheres.", "Another structure of this formula, one from the Materials Project in space group C2/c too but with its atoms arranged differently, lies 24 meV per atom below the crystal.", "No lower state came from starting with parallel or opposed spins."]}}